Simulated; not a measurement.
{"formula": "LaNi2Sn2", "space_group": "P4/nmm", "property": "Bader charges", "method": {"name": "r²SCAN, with Bader's analysis of the density", "program": "our DFT code", "known_error": "In our tests on over 100 crystals, our DFT code's and VASP's mean charges of an element differed by 0.01 e in the median, and by about 0.3 e at most, in perchlorates, where our DFT code's match a calculation with all the electrons."}, "notes": ["Sites are numbered by element in the order of the structure's list, and are given only where an element's atoms differ by 0.05 e or more.", "A Bader charge is not an oxidation state: in a salt it's usually smaller, and in an alloy it also counts how the atoms share the space.", "Our own script averages the atoms' charges, and gives any maximum of the density on a bond between two like atoms of a non-metal or metalloid to those atoms.", "Electrons between the atoms, as in an electride, count as an atom's unless the density has a maximum there.", "The values leave out spin–orbit coupling."], "structure": {"origin_choice": 2, "cell": {"a": 4.469, "c": 10.17}, "sites": [["La", "2c", 0.25, 0.25, 0.2396], ["Ni", "2a", 0.75, 0.25, 0], ["Ni", "2c", 0.25, 0.25, 0.6266], ["Sn", "2b", 0.75, 0.25, 0.5], ["Sn", "2c", 0.25, 0.25, 0.8767]], "relaxed_in": "r²SCAN", "starting_structure": "a calculated one from the Materials Project"}, "values": {"mean_charges_e": {"La": 1.53, "Ni": -0.6, "Sn": -0.17}, "charges_of_unlike_sites_e": {"Ni1": -0.51, "Ni2": -0.68, "Sn1": -0.08, "Sn2": -0.26}, "mean_basin_volumes_Å3": {"La": 22.4, "Ni": 16.7, "Sn": 22.9}}, "ground_state": {"method": "r²SCAN", "program": "our DFT code", "energy_above_hull_meV_per_atom": 0, "magnetic_order": "none"}, "run_times": {"this_property": ["Our DFT code, r²SCAN single point with Bader charges (10 atoms, 432 k-points): 26 s on 4 vCPUs (AMD EPYC)."]}}